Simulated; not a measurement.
{"formula": "SrLaGa2", "space_group": "P2_1/m", "property": "plasma frequency and Fermi velocity", "method": {"name": "r²SCAN", "program": "The DFT code and BoltzTraP2 26.3.1", "known_error": "In our tests on 28 metals, its plasma frequencies missed the measured ones by 13% in the median and were mostly too high, most of all in the magnets Fe and FeSn, at 1.7 and 2.6 times the measured."}, "notes": ["BoltzTraP2 interpolated the bands from 248 irreducible k-points. The sums over the Fermi surface are at 300 K, without spin–orbit coupling. The plasma frequency is Drude's, unscreened. All electrons are taken to have one mean free path λ, which isn't calculated. Correlations that make electrons heavier are left out."], "structure": {"cell": {"a": 6.35, "b": 4.362, "c": 9.164, "beta": 110.93}, "sites": [["Sr", "2e", 0.2239, 0.25, 0.4323], ["La", "2e", 0.2193, 0.25, 0.9281], ["Ga", "2e", 0.6244, 0.25, 0.2614], ["Ga", "2e", 0.6334, 0.25, 0.8009]], "relaxed_in": "r²SCAN", "starting_structure": "a calculated one from the Alexandria database"}, "values": {"plasma_frequency_eV": 1.91, "rms_fermi_velocity_1e5_m_per_s": 2.97, "resistivity_times_mean_free_path_1e-16_ohm_m2": 42.1, "lowest_plasma_frequency_eV": 1.33, "highest_plasma_frequency_eV": 2.44, "resistivity_times_mean_free_path_along_best_axis_1e-16_ohm_m2": 27.2, "resistivity_times_mean_free_path_along_worst_axis_1e-16_ohm_m2": 78.2}, "ground_state": {"method": "r²SCAN", "program": "dft", "energy_above_hull_meV_per_atom": 20, "magnetic_order": "none"}, "notes_on_the_results": {"notes": ["The plasma frequency is 2.44 eV along b, 1.81 at 5° from [10−1] and 1.33 at 17° from [101], with a root mean square of 1.91. On their own k-mesh, these sums have 0.47 states per eV and atom at the Fermi level.", "The resistivity times λ is 27.2 × 10⁻¹⁶ Ω m² along b, 46.1 at 3° from [10−1] and 78.2 at 19° from [101], with a harmonic mean of 42.1."]}, "run_times": {"this_property": ["r²SCAN single point with band energies, 3 runs (8 atoms, 200 k-points): from 11 s (bands at 95 k-points) to 16 s (bands at 320 k-points) on 16 vCPUs (AMD EPYC), summing to 41 s.", "BoltzTraP2, band interpolation and Boltzmann transport, 2 runs (8 atoms): 4 s (6 bands, 95 irreducible k-points) and 4 s (7 bands, 248 irreducible k-points) on 4 vCPUs (AMD EPYC).", "Together these used 11 vCPU-minutes."]}}